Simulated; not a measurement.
{"formula": "Ta3GeN", "space_group": "Cmcm", "property": "surface energy and work function", "of": {"face": "(1 3 0)", "termination": "Ge, with Ta at 0.20 Å beneath it as cut"}, "method": {"name": "r²SCAN on a slab", "program": "dft", "known_error": "In our r²SCAN tests, work functions were 0.2 eV too low on average and up to 0.7 (37 faces of 16 crystals), and five elements' mean surface energies within 21% of measurement; compounds' are untested."}, "notes": ["The surface stress is rough: in our test on one face of a metal, it went from 0.8 to 1.9 N/m with the mesh and the thickness.", "The cut breaks 30.4 Ta–Ta (2.94 to 3.33 Å), 13.5 Ta–Ge (2.63 to 3.20 Å) and 6.8 Ta–N (2.22 Å) bonds per nm², for the two new faces together.", "The slab is bare and stoichiometric. A learned potential (PET-OMat) chose its cut and starting positions, from which r²SCAN relaxed it. A reconstruction may have been missed, and no other thickness was tried.", "The values leave out spin–orbit coupling."], "structure": {"cell": {"a": 3.335, "b": 10.464, "c": 8.175}, "sites": [["Ta", "4c", 0, 0.051, 0.25], ["Ta", "8f", 0, 0.365, 0.0499], ["Ge", "4c", 0, 0.7454, 0.25], ["N", "4a", 0, 0, 0]], "relaxed_in": "r²SCAN", "starting_structure": "a calculated one from the Alexandria database", "slab": {"atoms": 50, "thickness_A": 12.1, "surface_cell": {"a": 7.24, "b": 8.18, "gamma": 90.0}}}, "values": {"surface_energy_J_per_m2": 1.31, "work_function_eV": 3.97, "tensile_surface_stress_averaged_over_directions_N_per_m": 3.7, "outer_atoms_move_out_from_slab_middle_A": {"Ge": 0.15}}, "ground_state": {"method": "r²SCAN", "program": "dft", "energy_above_hull_meV_per_atom": 90, "magnetic_order": "none"}, "run_times": {"this_property": ["The learned potential PET-OMat, first guess at the structure, which DFT may not use (10 atoms): 12 s on 4 vCPUs (AMD EPYC).", "The learned potential PET-OMat, screening and relaxations of candidate slabs, 3 runs (at most 112 atoms): from 28 s (1 face) to 4.4 min (14 faces) on 16 vCPUs (AMD EPYC), summing to 5.5 min.", "r²SCAN relaxation in a fixed cell, 2 runs (cell with vacuum, 7 steps): 1.7 min (70 atoms, 20 k-points) and 1.7 min (50 atoms, 25 k-points) on 16 vCPUs (Intel Xeon).", "r²SCAN relaxation in a fixed cell (20 atoms, 121 k-points, cell with vacuum, 7 steps): 2.9 min on 4 vCPUs (Intel Xeon 6975P-C).", "r²SCAN single point, 4 runs: from 64 s (10 atoms, 1,512 k-points) to 4.1 min (50 atoms, 56 k-points, cell with vacuum) on 4 vCPUs, summing to 8.6 min.", "r²SCAN single point, 2 runs: 64 s (10 atoms, 1,638 k-points) and 65 s (70 atoms, 42 k-points, cell with vacuum) on 16 vCPUs (Intel Xeon).", "Together these used 3.7 vCPU-hours.", "These runs were for 3 cuts of its faces together."]}}